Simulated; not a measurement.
{"formula": "In2Sn", "space_group": "R-3m", "property": "electric field gradients and quadrupole couplings", "method": {"name": "r²SCAN", "program": "dft", "known_error": "In our tests on 74 crystals, 83 quadrupole couplings of various elements lay typically 10% from the measured ones, and within 25% four times in five, though small ones can be far off."}, "notes": ["The gradients are for atoms at rest. Vzz is the tensor's principal value of largest size. A coupling is the size of eQVzz/h, for the isotope's tabulated quadrupole moment Q (Stone, IAEA, INDC(NDS)-0833, 2021).", "Spin–orbit coupling is left out, which can move the gradients at and beside In and Sn. In our tests it moved some heavy elements' by next to nothing, and Bi's in Bi₂Se₃ by over half.", "The remaining notes are on the crystal's structure and ground state.", "r²SCAN puts grey tin, the reference for Sn, about 0.1 eV per atom too far below white tin, the metal (against the real difference in Mehl et al., arXiv:2010.07168). So a metal's formation energy can be about 0.1 eV too high for each Sn atom, as our fit to measured intermetallics also finds, with a wide scatter. That changes its energy above the hull only where elemental Sn is a competing phase."], "caution": "Some of these results are doubtful; see the notes after them.", "structure": {"cell": {"a": 5.542, "c": 9.165}, "sites": [["In", "6c", 0, 0, 0.3271], ["Sn", "3a", 0, 0, 0]], "relaxed_in": "r²SCAN", "starting_structure": "a calculated one from the Alexandria database"}, "values": {"sites": {"In": {"Vzz_1e21_V_per_m2": -4.04, "asymmetry": 0.01, "Vzz_axis": "along c (along its bonds to In and Sn)", "isotope": "115In", "quadrupole_coupling_size_MHz": 75.5, "highest_NQR_line_MHz": 12.6}, "Sn": {"Vzz_1e21_V_per_m2": -12.3, "asymmetry": 0.0}}}, "ground_state": {"method": "r²SCAN", "program": "dft", "energy_above_hull_meV_per_atom": 30, "magnetic_order": "none"}, "notes_on_the_results": {"notes": ["By Löwdin's projections, In's p orbital along the axis of Vzz holds 0.61 electrons, and the two across it 0.57 each on average. These counts move charge from anions to cations, so they compare only between sites with like neighbours, and to about 0.03 electron. In our tests an imbalance of under 0.2 electron followed the gradient poorly.", "At Sn, a coarser mesh of k-points may change the gradient by up to a quarter, or by 0.04 × 10²¹ V/m² where it is small.", "The remaining notes are on the crystal's structure and ground state.", "The crystal's relaxation began in space group C2/m with 3 atoms in the primitive cell, and ended within 0.03 Å of the higher symmetry of space group R-3m."]}, "run_times": {"this_property": ["r²SCAN single point with electric field gradients, 2 runs (3 atoms): 22 s (5,120 k-points) and 48 s (12,584 k-points) on 16 vCPUs (Intel Xeon).", "r²SCAN single point (3 atoms, 2,816 k-points): 23 s on 16 vCPUs (Intel Xeon).", "Together these used 25 vCPU-minutes."]}}